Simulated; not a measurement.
{"formula": "Mg3Pt2Cu", "space_group": "Cmmm", "property": "electric field gradients and quadrupole couplings", "method": {"name": "r²SCAN", "program": "dft", "known_error": "These runs use's own PAW data, which differ from the ground state's."}, "notes": ["The gradients are for atoms at rest. Vzz is the tensor's principal value of largest size. A coupling is the size of eQVzz/h, for the isotope's tabulated quadrupole moment Q (Stone, IAEA, INDC(NDS)-0833, 2021). A site's number counts its element's sites in the structure's order.", "Spin–orbit coupling is left out, which can move the gradients at and beside Pt. In our tests it moved some heavy elements' by next to nothing, and Bi's in Bi₂Se₃ by over half.", "We haven't compared a gradient at Pt with measurement, so the known error doesn't cover it."], "caution": "Some of these results are doubtful; see the notes after them.", "values": {"sites": {"Mg1": {"Vzz_1e21_V_per_m2": 1.23, "asymmetry": 0.44, "isotope": "25Mg", "quadrupole_coupling_size_MHz": 5.93, "highest_NQR_line_MHz": 1.72}, "Mg2": {"Vzz_1e21_V_per_m2": 0.63, "asymmetry": 0.12, "isotope": "25Mg", "quadrupole_coupling_size_MHz": 3.05, "highest_NQR_line_MHz": 0.914}, "Pt": {"Vzz_1e21_V_per_m2": 4.61, "asymmetry": 0.32, "Vzz_axis": "along c"}, "Cu": {"Vzz_1e21_V_per_m2": 3.33, "asymmetry": 0.08, "isotope": "63Cu", "quadrupole_coupling_size_MHz": 17.7, "highest_NQR_line_MHz": 8.87}}}, "structure": {"cell": {"a": 4.258, "b": 12.809, "c": 3.392}, "sites": [["Mg", "2a", 0, 0, 0], ["Mg", "4i", 0, 0.3314, 0], ["Pt", "4j", 0, 0.1629, 0.5], ["Cu", "2c", 0.5, 0, 0.5]], "relaxed_in": "r²SCAN", "starting_structure": "a calculated one from the Alexandria database"}, "ground_state": {"method": "r²SCAN", "program": "dft", "energy_above_hull_meV_per_atom": 57, "magnetic_order": "none"}, "notes_on_the_results": {"notes": ["At Pt, a coarser mesh of k-points changes the gradient by 6%.", "By Löwdin's projections in the DFT code, Pt's d orbitals hold 9.46 electrons, and dxy + dx²−y² − (dxz + dyz)/2 − dz² is −0.05, with z along the axis of Vzz. These counts move charge from anions to cations, so they compare only between sites with like neighbours, and to about 0.03 electron. A positive imbalance makes Vzz more positive, but uneven p orbitals, which aren't counted, often outweigh it.", "The gradient at Pt is what is left of large parts that cancel.", "At Mg1, Mg2 and Cu, a coarser mesh of k-points may change the gradient by up to a quarter, or by 0.04 × 10²¹ V/m² where it is small."]}, "run_times": {"this_property": ["r²SCAN single point with electric field gradients (6 atoms, 4,500 k-points): 2.0 min on 4 vCPUs (Intel Xeon).", "r²SCAN single point with electric field gradients on a coarser k-mesh as a check (6 atoms, 1,950 k-points): 47 s on 4 vCPUs (Intel Xeon).", "r²SCAN single point (6 atoms, 972 k-points): 20 s on 4 vCPUs (AMD EPYC).", "Together these used 12 vCPU-minutes."]}}